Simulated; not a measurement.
{"formula": "LiMnF4", "space_group": "P2_1/c", "property": "lattice thermal conductivity", "of": {"temperature_K": 300}, "method": {"name": "the phonons' Boltzmann equation with three-phonon, four-phonon and isotope scattering but none by spins, and wave-like tunnelling between branches, on forces from r²SCAN+U", "program": "The DFT code, phono3py 4.13 and FourPhonon 1.3, with our own scripts for the force constants", "known_error": "In our test of r²SCAN near 300 K on 7 crystals with such strongly damped phonons, it was typically a factor of 1.4 from the measured value, and mostly too low. None of those was a metal or a magnet, or held hydrogen."}, "notes": ["The crystal is taken as perfectly ordered, and any mixing of its elements on one kind of site, as in a solid solution, would usually lower the conductivity, and greatly if their masses differ widely.", "The conductivity is a mean over directions, for the perfect lattice as it is at 0 K, whether or not that survives to this temperature.", "The force constants were fitted to the forces in 118 randomly displaced supercells, with Born charges found by perturbation theory with PBEsol+U, on the crystal as relaxed in that, with a U of 3.9 eV on Mn.", "The forces are those of the ferromagnetic state that was calculated, at 0 K. Heat that the spins carry is left out, and so is their scattering of phonons. That scattering would lower the lattice's part, above all where the spins are disordered. In our test at 300 K, MnF₂, MnO and MnTe, and NiO and Fe₂O₃ with a U, came out at 0.7 to 1.4 times their measured conductivities, but Cr₂O₃ at 3.4 times.", "The strongest bonds set the cubic forces' share, which says little of a loosely held atom.", "The carriers' medians are weighted by the heat that each mode carries, and that of the free path needn't be the product of the other two. These medians follow whichever modes still carry the heat, so more scattering can raise them.", "Branches are counted from the lowest at each wavevector.", "The phonons' mesh has 729 wavevectors, and a listed mode's share of the heat is that of all its equivalent wavevectors together. The modes nearest Γ also stand for the longer waves that the mesh misses, so their shares, and those of the lowest frequencies, depend on the mesh.", "Tunnelling between branches is in the conductivity, and is left out of the shares of the heat and of the medians.", "An element's sites are numbered in the order in which the structure lists them.", "The heat capacity and the diffusivity too are the vibrations' alone.", "Wavevectors q are in the reciprocal axes of the conventional cell.", "The remaining notes are on the crystal's structure and ground state.", "In our tests on five chlorides and bromides, the gap in r²SCAN with a U was up to 1.5 eV too narrow. We have tested no fluoride, whose gap may be several eV too narrow.", "r²SCAN+U can choose the wrong magnetic order, or give one to a crystal that really has none."], "caution": "Some of these results are doubtful; see the notes after them.", "structure": {"cell": {"a": 5.401, "b": 4.626, "c": 5.716, "beta": 113.51}, "sites": [["Li", "2a", 0, 0, 0], ["Mn", "2d", 0.5, 0, 0.5], ["F", "4e", 0.1735, 0.1852, 0.3575], ["F", "4e", 0.3483, 0.7163, 0.6377]], "relaxed_in": "r²SCAN+U (U = 1.7 eV on Mn)", "starting_structure": "a calculated one from the Open Quantum Materials Database"}, "values": {"conductivity_W_per_m_K": 2.9, "conductivity_by_axis_W_per_m_K": {"a": 2.5, "b": 2.8, "c": 3.5}, "principal_conductivities_W_per_m_K": [2.4, 2.8, 3.5], "isotopically_pure_conductivity_W_per_m_K": 2.9, "conductivity_in_100_nm_grains_W_per_m_K": 2.6, "conductivity_by_axis_within_one_100_nm_grain_W_per_m_K": {"a": 2.2, "b": 2.5, "c": 3.1}, "frequency_below_which_heat_is_carried_in_100_nm_grains_cm-1": {"50%": 88, "90%": 295}, "percent_of_heat_by_the_lowest_three_branches_in_100_nm_grains": 61, "lattice_thermal_diffusivity_mm2_per_s": 0.92, "isochoric_heat_capacity_MJ_per_m3_K": 3.13, "heat_carriers": {"median_free_path_nm": 6.7, "median_speed_km_per_s": 2.7, "median_lifetime_ps": 2.3, "percent_of_heat_capacity_that_carries_half_the_heat": 2.0}, "frequency_below_which_heat_is_carried_cm-1": {"50%": 81, "90%": 262}, "percent_of_heat_by_frequency_cm-1": {"0 to 100": 65, "100 to 200": 23, "200 to 300": 4, "300 to 400": 2, "400 to 500": 1, "500 to 600": 3, "over 600": 3}, "percent_of_heat_by_branch": {"1": 29, "2": 21, "3": 14, "4": 8, "5": 3, "6": 3, "7 to 36": 21}, "modes_that_carry_the_most_heat": [{"branch": 3, "at": "q = (1/9, 0, 0)", "equivalent_wavevectors": 2, "frequency_cm-1": 41, "speed_km_per_s": 5.3, "lifetime_ps": 13, "percent_of_heat": 2.2}, {"branch": 1, "at": "q = (1/9, 1/9, −1/9)", "equivalent_wavevectors": 4, "frequency_cm-1": 26, "speed_km_per_s": 2.4, "lifetime_ps": 34, "percent_of_heat": 2.1}, {"branch": 2, "at": "q = (0, 0, 1/9)", "equivalent_wavevectors": 2, "frequency_cm-1": 28, "speed_km_per_s": 4.0, "lifetime_ps": 16, "percent_of_heat": 1.5}, {"branch": 3, "at": "q = (0, 1/9, 1/9)", "equivalent_wavevectors": 4, "frequency_cm-1": 64, "speed_km_per_s": 5.4, "lifetime_ps": 4.1, "percent_of_heat": 1.4}, {"branch": 1, "at": "q = (1/9, 1/9, −2/9)", "equivalent_wavevectors": 4, "frequency_cm-1": 41, "speed_km_per_s": 3.4, "lifetime_ps": 13, "percent_of_heat": 1.3}, {"branch": 1, "at": "q = (1/9, 1/9, 0)", "equivalent_wavevectors": 4, "frequency_cm-1": 32, "speed_km_per_s": 3.0, "lifetime_ps": 13, "percent_of_heat": 1.3}, {"branch": 3, "at": "q = (0, 0, 1/9)", "equivalent_wavevectors": 2, "frequency_cm-1": 40, "speed_km_per_s": 5.6, "lifetime_ps": 6.7, "percent_of_heat": 1.2}, {"branch": 1, "at": "q = (1/9, 0, −1/9)", "equivalent_wavevectors": 2, "frequency_cm-1": 26, "speed_km_per_s": 3.3, "lifetime_ps": 18, "percent_of_heat": 1.2}], "heat_capacity_weighted_anharmonic_linewidth_percent_of_frequency": 6.9, "that_linewidth_without_four_phonon_scattering_percent": 3.7, "cubic_forces_at_classical_thermal_displacements_percent_of_harmonic": 19, "four_phonon_percent_of_heat_carrying_phonons_scattering": 14, "tunnelling_percent_of_conductivity": 16}, "ground_state": {"method": "r²SCAN+U", "program": "dft", "energy_above_hull_meV_per_atom": 0, "magnetic_order": "ferromagnetic", "kind_of_order_is_decided_in_this_method": false}, "notes_on_the_results": {"notes": ["The direction of the lowest principal value lies 1° from the normal to b and c.", "The conductivity would be 16% higher without four-phonon scattering, and unchanged in the relaxation-time approximation.", "Our own correction for the longest sound waves, which phono3py's mesh samples poorly, gives 7% of the conductivity.", "The grains' walls are taken to scatter every phonon. The conductivity in grains includes 0.45 W/(m K) of tunnelling, which was calculated again with the walls' scattering added to the modes' widths. The values by axis within one grain include tunnelling.", "Tunnelling isn't calculated again for the mean values without four-phonon scattering and with one isotope of each element, but is held at 0.45 W/(m K).", "By the fitted force constants, the lowest optical mode at Γ is 62 cm⁻¹, with 100% of its kinetic energy on F (65% on F2 and 35% on F1); and the lowest mode of the waves that double the cell, at q = (1/2, 0, 0), is 67 cm⁻¹, moving the atoms mostly along c, with 53% of its kinetic energy on F (29% on F2 and 24% on F1) and 47% on Mn. A mode can be low because its atoms are heavy, so these shares needn't show which atom is held most loosely.", "At 300 K its phonons are strongly damped. Heat then also shifts their frequencies, which is left out, and can change the value by a third or more.", "A separate calculation of its harmonic spectrum, by frozen waves, found no imaginary mode at its own wavevectors.", "The remaining notes are on the crystal's structure and ground state.", "The magnetic order is undecided, since the lowest states are too close to rank with confidence.", "The gap depends on the order: in r²SCAN+U and on the same k-points, another state, with opposed spins and no net moment, has a gap that is 0.14 eV wider."]}, "run_times": {"this_property": ["Drawing of randomly displaced supercells: 2 s on 4 vCPUs (Intel Xeon).", "r²SCAN+U single point, 122 runs (spin-polarised): from 10 s (48 atoms, 12 k-points) to 56 s (60 atoms, 36 k-points) on 16 vCPUs (AMD EPYC), summing to 43 min.", "PBEsol+U single point, 5 runs (12 atoms, spin-polarised): from 5 s (36 k-points, light settings) to 19 s (294 k-points) on 4 vCPUs (AMD EPYC), summing to 48 s.", "PBEsol+U search for the lowest filling of the orbitals, 2 runs (12 atoms, 24 k-points, spin-polarised, light settings): 4 to 5 s each on 4 vCPUs (AMD EPYC).", "PBEsol+U relaxation (12 atoms, 72 k-points, spin-polarised, 6 steps): 14 s on 4 vCPUs (AMD EPYC).", "PBEsol+U single point with band energies, 2 runs (12 atoms, 294 k-points, spin-polarised): 9 s (bands at 26 k-points) and 15 s (bands at 153 k-points) on 16 vCPUs (AMD EPYC).", "PBEsol+U DFPT permittivity and Born charges with their ground state (12 atoms, 120 k-points, further k-points of its own for the field's response, spin-polarised): 18 s on 16 vCPUs (AMD EPYC).", "phono3py and FourPhonon, phonon Boltzmann transport with three-phonon scattering and randomly sampled four-phonon processes, after a fit of force constants to given forces (12 atoms, 729 three-phonon q-points): 6.2 min on 16 vCPUs (AMD EPYC).", "Together these used 13 vCPU-hours."]}}